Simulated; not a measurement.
{"formula": "TlZnAsSe3", "space_group": "P2_1/m", "property": "electric field gradients and quadrupole couplings", "method": {"name": "r²SCAN+rVV10", "program": "dft", "known_error": "In our tests on 74 crystals, 83 quadrupole couplings of various elements lay typically 10% from the measured ones, and within 25% four times in five, though small ones can be far off."}, "notes": ["The gradients are for atoms at rest. Vzz is the tensor's principal value of largest size. A coupling is the size of eQVzz/h, for the isotope's tabulated quadrupole moment Q (Stone, IAEA, INDC(NDS)-0833, 2021). A site's number counts its element's sites in the structure's order.", "Spin–orbit coupling is left out, which can move the gradients at and beside Tl. In our tests it moved some heavy elements' by next to nothing, and Bi's in Bi₂Se₃ by over half.", "We haven't compared a gradient at Tl with measurement, so the known error doesn't cover it.", "The remaining notes are on the crystal's structure and ground state.", "Without spin–orbit coupling, a narrow gap in r²SCAN+rVV10 of a compound of Sb, Te, Hg or Tl can be too wide as well as too narrow."], "structure": {"cell": {"a": 8.572, "b": 3.967, "c": 9.494, "beta": 106.92}, "sites": [["Tl", "2e", 0.2058, 0.25, 0.2444], ["Zn", "2e", 0.0871, 0.25, 0.6109], ["As", "2e", 0.6697, 0.25, 0.1147], ["Se", "2e", 0.1182, 0.25, 0.8773], ["Se", "2e", 0.5459, 0.25, 0.8498], ["Se", "2e", 0.7875, 0.25, 0.4665]], "relaxed_in": "r²SCAN+rVV10", "starting_structure": "a calculated one from the Alexandria database"}, "values": {"sites": {"Tl": {"Vzz_1e21_V_per_m2": 5.4, "asymmetry": 0.68}, "Zn": {"Vzz_1e21_V_per_m2": 0.9, "asymmetry": 0.17, "isotope": "67Zn", "quadrupole_coupling_size_MHz": 2.64, "highest_NQR_line_MHz": 0.788}, "As": {"Vzz_1e21_V_per_m2": -7.41, "asymmetry": 0.18, "Vzz_axis": "towards a neighbouring Se", "isotope": "75As", "quadrupole_coupling_size_MHz": 55.7, "highest_NQR_line_MHz": 28.0}, "Se1": {"Vzz_1e21_V_per_m2": -11.3, "asymmetry": 0.74}, "Se2": {"Vzz_1e21_V_per_m2": 18.3, "asymmetry": 0.14}, "Se3": {"Vzz_1e21_V_per_m2": -2.42, "asymmetry": 0.75}}}, "ground_state": {"method": "r²SCAN+rVV10", "program": "dft", "energy_above_hull_meV_per_atom": 51, "magnetic_order": "none"}, "notes_on_the_results": {"notes": ["By Löwdin's projections, As's p orbital along the axis of Vzz holds 0.93 electrons, and the two across it 0.89 each on average. These counts move charge from anions to cations, so they compare only between sites with like neighbours, and to about 0.03 electron. In our tests an imbalance of under 0.2 electron followed the gradient poorly."]}, "run_times": {"this_property": ["r²SCAN+rVV10 single point with electric field gradients (12 atoms, 120 k-points): 15 s on 16 vCPUs (Intel Xeon).", "r²SCAN+rVV10 single point (12 atoms, 120 k-points): 9 s on 16 vCPUs (AMD EPYC).", "Together these used 6.4 vCPU-minutes."]}}